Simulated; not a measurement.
{"formula": "Y3Co8Ni", "space_group": "R-3m", "property": "Bader charges", "method": {"name": "r²SCAN, with Bader's analysis of the density", "program": "our DFT code", "known_error": "In our tests on over 100 crystals, our DFT code's and VASP's mean charges of an element differed by 0.01 e in the median, and by about 0.3 e at most, in perchlorates, where our DFT code's match a calculation with all the electrons."}, "notes": ["Sites are numbered by element in the order of the structure's list, and are given only where an element's atoms differ by 0.05 e or more.", "A Bader charge is not an oxidation state: in a salt it's usually smaller, and in an alloy it also counts how the atoms share the space.", "Our own script averages the atoms' charges, and gives any maximum of the density on a bond between two like atoms of a non-metal or metalloid to those atoms.", "Electrons between the atoms, as in an electride, count as an atom's unless the density has a maximum there.", "The remaining notes are on the crystal's structure and ground state.", "r²SCAN puts the magnetic metals Cr, Fe and Co too low in energy beside many of their compounds, so one that has been made can seem unstable, most of all where that element is among its competing phases.", "r²SCAN can give a metal moments that are too large, or that the real one lacks, and can choose the wrong order."], "caution": "The crystal's structure or ground state is in some doubt; see the notes after the results.", "values": {"mean_charges_e": {"Y": 1.56, "Co": -0.48, "Ni": -0.84}, "charges_of_unlike_sites_e": {"Y1": 1.67, "Y2": 1.5, "Co1": -0.34, "Co2": -0.53}, "mean_basin_volumes_Å3": {"Y": 14.6, "Co": 14.6, "Ni": 15.9}}, "structure": {"cell": {"a": 5.005, "c": 24.398}, "sites": [["Y", "3a", 0, 0, 0], ["Y", "6c", 0, 0, 0.1407], ["Co", "6c", 0, 0, 0.3258], ["Co", "18h", 0.1587, 0.8413, 0.4127], ["Ni", "3b", 0, 0, 0.5]], "relaxed_in": "r²SCAN", "starting_structure": "a calculated one from the Open Quantum Materials Database"}, "ground_state": {"method": "r²SCAN", "program": "our DFT code", "energy_above_hull_meV_per_atom": 51, "magnetic_order": "ferromagnetic", "kind_of_order_is_decided_in_this_method": false}, "notes_on_the_results": {"notes": ["The remaining notes are on the crystal's structure and ground state.", "The magnetic order is undecided, since the lowest states are too close to rank with confidence."]}, "run_times": {"this_property": ["Our DFT code, r²SCAN single point with Bader charges (12 atoms, 512 k-points, spin-polarised): 50 s on 16 vCPUs (AMD EPYC)."]}}